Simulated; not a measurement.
{"property": "how strain changes a hop's barrier", "host": "β-Ga2O3", "formula": "Ga2O3", "defect": "an interstitial Li", "symbol": "Li_i", "method": "Plane-wave PAW DFT, in a supercell of 170 sites with one k-point away from Γ, Gaussian smearing of 0.01 eV and no symmetry, at 0 K and without vibrations, dispersion or spin–orbit coupling. The starts are the lowest form and the highest saddle of the lowest path for long-range travel that a search with elastic bands had found in r²SCAN, without strain and with an older build. r²SCAN relaxed the atoms to 0.005 eV/Å without strain, and to 0.01 at each strain of the series. The saddle, to twice those forces, came from a minimum-mode search that tested its curvature and order once but not its ends, and was mostly followed by relaxations across that mode and our own Newton steps along it. HSE06 and PBEsol each moved the atoms again, without strain. Each method has its own lattice and elastic constants, and its cutoff's middle is 570 eV in r²SCAN, 510 eV in HSE06 and 510 eV in PBEsol. Each relaxed cell was searched for lower electronic states. A strained one starts from the unstrained structure and magnetic order, so another form may come lower under strain. Dipoles come from the stress less the perfect supercell's, averaged over the defect's own symmetry. Charged formation energies have Kumagai and Oba's correction, with r²SCAN's static permittivity and its slope in the strain. Their dipoles take the band edge's own slope, in place of the program's estimated offset. A barrier is a plain difference of energies.", "known_error": "This kind missed its check against measurements. The main methods missed five measured migration volumes, all small, by 93% of their mean size on average. Only one was in a host with a gap, germanium, where r²SCAN has the right sign but over twice the size. No saddle's anisotropy was checked. A migration volume can depend on the supercell's size, mostly in oxides and Ge. In r²SCAN a larger supercell changed 13 of 77 migration volumes by over 10% and 0.5 Å³, with a median of 19% among those. Ten of them were among the 32 in oxides, and two among the five in Ge.", "definitions": "Strain and stress are positive in tension. The conventional cell's a lies along x and its b in the plane of x and y, and tensors are listed as xx, yy, zz, yz, xz and xy. The elastic dipole is minus the formation energy's slope in the strain, with the atoms' chemical potentials fixed. The relaxation volume is that energy's slope in the pressure, where 1 Å³ is 6.24 meV/GPa. It's the crystal's change of volume at a fixed number of sites. An atom's listed neighbours are only its nearest, and may leave out bonds that are over about a tenth longer. A charged defect's values depend on where its electrons go, and have the Fermi level tied to the valence band's top unless they name the conduction band. Where a strain splits either edge, dipoles and slopes take its mean. The barrier is the saddle's energy over the lowest form's, which needn't lie beside it, and leaves out the defect's formation. The migration dipole is the saddle's less the mean over the lowest form's orientations, and a positive migration volume means that pressure raises the barrier. Under biaxial strain the crystal is a film on the named plane with a free face, and under uniaxial stress a bar along the named direction with free sides, both by linear elasticity.", "notes": ["This charge needn't be the stable one at a given Fermi level.", "Without strain, one such path runs only along one line, or any equivalent one, and the search found none as low that spreads further."], "host_crystal": {"space_group": "C2/m", "a_b_c_Å": {"r²SCAN": [12.256, 3.04, 5.809], "HSE06": [12.279, 3.042, 5.808], "PBEsol": [12.279, 3.047, 5.81]}, "β_in_r²SCAN_degrees": 103.8, "volume_per_atom_Å3": {"r²SCAN": 10.51, "HSE06": 10.53, "PBEsol": 10.56}, "bulk_modulus_GPa": {"r²SCAN": 181, "HSE06": 181, "PBEsol": 168}, "elastic_constants_in_r²SCAN_GPa": {"C11": 243, "C12": 126, "C13": 138, "C15": -20, "C22": 355, "C23": 84, "C25": 13, "C33": 355, "C35": 9, "C44": 55, "C46": 19, "C55": 74, "C66": 99}, "band_gap_eV": {"r²SCAN": 3.02, "HSE06": 4.19, "PBEsol": 2.23}, "gap_under_pressure_meV_per_GPa": {"r²SCAN": 45.0, "HSE06": 46.3, "PBEsol": 45.6}}, "lowest_form": {"charge": 1, "net_spin_μB": 0, "structure_in_r²SCAN": {"point_group_within_0.1_Å": "m", "in_words": "One Li lies between the sites, with 3 O at 1.74 to 1.84 Å and 2 Ga at 2.31 to 2.38 Å.", "nearest_atoms_Å": ["Li 0.00 0.00 0.00", "O -1.58 0.00 0.73", "O 1.04 1.46 -0.39", "O 1.04 -1.46 -0.39", "Ga 1.51 0.00 -1.74", "Ga -2.12 -0.01 -1.08"]}, "Bader_charges_and_volumes_in_r²SCAN": "Li +0.87 e and 2.6 Å³; the perfect host's Ga +1.99 e and 7.7 Å³; the perfect host's O -1.33 e and 12.4 Å³", "elastic_dipole_eV": {"r²SCAN": [10.5, 5.0, 1.8, 0.0, 2.1, 0.0], "HSE06": [10.3, 4.7, 1.5, 0.0, 2.4, 0.0], "PBEsol": [10.0, 4.7, 1.8, 0.0, 2.0, 0.0]}, "relaxation_volume_Å3": {"r²SCAN": 5.9, "HSE06": 5.6, "PBEsol": 6.1}, "relaxation_volume_with_the_Fermi_level_at_the_conduction_band_Å3": {"r²SCAN": 13.1, "HSE06": 13.0, "PBEsol": 13.4}}, "saddle": {"charge": 1, "net_spin_μB": 0, "structure_in_r²SCAN": {"point_group_within_0.1_Å": "1", "in_words": "One Li lies between the sites, with 2 O at 1.70 to 1.75 Å, 1 Ga at 2.28 Å and 1 Ga at 2.47 Å. The host's other largest moves are Ga by 0.30 Å.", "nearest_atoms_Å": ["Li 0.00 0.00 0.00", "O 1.50 -0.77 -0.25", "O -1.31 0.79 0.85", "Ga -1.89 0.83 -0.96", "Ga 1.75 0.79 -1.54"]}, "Bader_charges_and_volumes_in_r²SCAN": "Li +0.88 e and 2.7 Å³", "elastic_dipole_eV": {"r²SCAN": [12.3, 6.1, 1.1, 0.1, 2.3, -2.8], "HSE06": [12.0, 6.0, 0.8, -0.1, 2.5, -2.6], "PBEsol": [11.6, 5.7, 1.2, 0.1, 2.2, -2.6]}, "relaxation_volume_Å3": {"r²SCAN": 6.7, "HSE06": 6.5, "PBEsol": 6.9}, "relaxation_volume_with_the_Fermi_level_at_the_conduction_band_Å3": {"r²SCAN": 14.0, "HSE06": 13.9, "PBEsol": 14.3}}, "hop": {"largest_moves_between_its_ends": "Li by (-0.5, -1.5, 0.4) Å", "barrier_eV": {"r²SCAN": 0.36, "HSE06": 0.35, "PBEsol": 0.33}, "migration_dipole_eV": {"r²SCAN": [1.8, 1.1, -0.7, 0.1, 0.2, -2.8], "HSE06": [1.7, 1.3, -0.7, -0.1, 0.2, -2.6], "PBEsol": [1.6, 1.0, -0.6, 0.1, 0.2, -2.6]}, "migration_volume_Å3": {"r²SCAN": 0.8, "HSE06": 0.8, "PBEsol": 0.8}, "slopes_of_the_barrier": {"meV_per_%_of_biaxial_strain": {"(0 0 1)": {"r²SCAN": -34, "HSE06": -35, "PBEsol": -30}}, "meV_per_%_of_strain_under_uniaxial_stress": {"[1 0 0]": {"r²SCAN": -18, "HSE06": -16, "PBEsol": -16}}}, "classical_rates_with_an_assumed_prefactor_of_1e13_per_s": {"at_400_°C": {"log10_of_hops_per_s": {"r²SCAN": 10.3, "HSE06": 10.4, "PBEsol": 10.5}, "factor_at_1_GPa_of_pressure": {"r²SCAN": 0.91, "HSE06": 0.91, "PBEsol": 0.92}, "range_of_the_methods_in_decades": 0.2}, "at_1000_°C": {"log10_of_hops_per_s": {"r²SCAN": 11.6, "HSE06": 11.6, "PBEsol": 11.7}, "factor_at_1_GPa_of_pressure": {"r²SCAN": 0.95, "HSE06": 0.95, "PBEsol": 0.95}, "range_of_the_methods_in_decades": 0.1}}}, "agreement_of_the_methods": "Each of the defect's volumes and slopes has 3 methods. Of the 7 that aren't close to zero, they agree on every sign, and their range is a median 7% of the largest size.", "series_in_r²SCAN": {"hydrostatic_pressure": {"volume_change_%": [-1.5, 0.0, 1.5], "pressure_GPa": [2.8, 0.0, -2.63], "lowest_form": {"mean_distance_from_Li_to_its_3_nearest_O_Å": [1.792, 1.805, 1.817]}, "saddle": {"mean_distance_from_Li_to_its_2_nearest_O_Å": [1.717, 1.726, 1.735]}, "barrier_eV": [0.373, 0.358, 0.344]}, "biaxial_strain_on_(0 0 1)": {"strain_%": [-2.0, -1.0, 0.0, 1.0, 2.0], "stress_GPa": [-6.97, -3.54, 0.0, 3.55, 7.05], "volume_change_per_unit_strain": 1.37, "lowest_form": {"mean_distance_from_Li_to_its_3_nearest_O_Å": [1.769, 1.788, 1.805, 1.823, 1.842]}, "saddle": {"mean_distance_from_Li_to_its_2_nearest_O_Å": [1.703, 1.714, 1.726, 1.738, 1.75]}, "barrier_eV": [0.426, 0.392, 0.358, 0.325, 0.291]}, "uniaxial_stress_along_[1 0 0]": {"strain_%": [-1.0, 0.0, 1.0], "stress_GPa": [-1.54, 0.0, 1.56], "volume_change_per_unit_strain": 0.38, "lowest_form": {"mean_distance_from_Li_to_its_3_nearest_O_Å": [1.8, 1.805, 1.81]}, "saddle": {"mean_distance_from_Li_to_its_2_nearest_O_Å": [1.722, 1.726, 1.73]}, "barrier_eV": [0.377, 0.358, 0.342]}}, "run_times": ["r²SCAN relaxation and search for lower states of the perfect supercell, in the DFT code (170 atoms): 139 s on 8 vCPUs (AMD EPYC).", "r²SCAN relaxation and search for lower states, in the DFT code (171 atoms): 146 s on 8 vCPUs (AMD EPYC).", "r²SCAN relaxations and searches for lower states under strain of the perfect supercell, in the DFT code, 3 runs (170 atoms): 254 to 506 s each on 8 vCPUs (AMD EPYC).", "r²SCAN relaxations and searches for lower states under strain, in the DFT code (171 atoms): 1,608 s on 8 vCPUs (AMD EPYC).", "r²SCAN saddle search and search for lower states, in the DFT code (171 atoms): 782 s on 8 vCPUs (AMD EPYC).", "r²SCAN saddle searches and searches for lower states under strain, in the DFT code (171 atoms): 1,780 s on 8 vCPUs (AMD EPYC).", "HSE06 relaxation and search for lower states of the perfect supercell, in the DFT code (170 atoms): 29 s on one H200.", "HSE06 relaxation and search for lower states, in the DFT code (171 atoms): 32 s on one H200.", "HSE06 saddle search and search for lower states, in the DFT code (171 atoms): 30 s on one H200.", "PBEsol relaxation and search for lower states of the perfect supercell, in the DFT code (170 atoms): 99 s on 8 vCPUs (AMD EPYC).", "PBEsol relaxation and search for lower states, in the DFT code (171 atoms): 157 s on 8 vCPUs (AMD EPYC).", "PBEsol saddle search and search for lower states, in the DFT code (171 atoms): 121 s on 8 vCPUs (AMD EPYC)."]}